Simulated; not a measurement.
{"formula": "CrMnCoGe", "space_group": "F-43m", "property": "Bader charges", "method": {"name": "r²SCAN, with Bader's analysis of the density", "program": "our DFT code", "known_error": "In our tests on over 100 crystals, our DFT code's and VASP's mean charges of an element differed by 0.01 e in the median, and by about 0.3 e at most, in perchlorates, where our DFT code's match a calculation with all the electrons."}, "notes": ["A Bader charge is not an oxidation state: in a salt it's usually smaller, and in an alloy it also counts how the atoms share the space.", "Our own script averages the atoms' charges, and gives any maximum of the density on a bond between two like atoms of a non-metal or metalloid to those atoms.", "Electrons between the atoms, as in an electride, count as an atom's unless the density has a maximum there.", "The remaining notes are on the crystal's structure and ground state.", "r²SCAN puts the magnetic metals Cr, Fe and Co too low in energy beside many of their compounds, so one that has been made can seem unstable, most of all where that element is among its competing phases.", "r²SCAN can give a metal moments that are too large, or that the real one lacks, and can choose the wrong order."], "structure": {"cell": {"a": 5.807}, "sites": [["Cr", "4a", 0, 0, 0], ["Mn", "4c", 0.25, 0.25, 0.25], ["Co", "4d", 0.75, 0.75, 0.75], ["Ge", "4b", 0.5, 0.5, 0.5]], "relaxed_in": "r²SCAN", "starting_structure": "a calculated one from the Open Quantum Materials Database"}, "values": {"mean_charges_e": {"Cr": 0.59, "Mn": 0.04, "Co": -0.21, "Ge": -0.42}, "mean_basin_volumes_Å3": {"Cr": 10.6, "Mn": 11.8, "Co": 11.8, "Ge": 14.8}}, "ground_state": {"method": "r²SCAN", "program": "our DFT code", "energy_above_hull_meV_per_atom": 146, "magnetic_order": "ferrimagnetic"}, "run_times": {"this_property": ["Our DFT code, r²SCAN single point with Bader charges (4 atoms, 16×16×16 k-mesh, spin-polarised): 41 s on 4 vCPUs (AMD EPYC)."]}}